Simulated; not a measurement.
{"formula": "Cs2Ag2PaTe4", "space_group": "C222", "property": "band gap", "method": {"name": "HSE06, without phonons or spin–orbit coupling", "program": "dft", "known_error": "We have no test on such magnets, and in our tests on four magnetic dioxides of actinides HSE06 missed the measured gap by 0.3 eV on average."}, "notes": ["Whether the gap is direct is judged in the zone of the magnetic cell, which is twice as large as the crystal's primitive cell and folds its bands.", "Spin–orbit coupling, which is left out, splits a partly filled f shell, and may change this gap markedly.", "The remaining notes are on the crystal's structure and ground state.", "Few compounds of Pa have been made, so a missing competing phase is likelier than usual.", "A partly filled 5f shell has several states in r²SCAN, and a calculation can end in one that is up to 0.1 eV per atom above the lowest, with another gap and another ranking of the magnetic orders.", "r²SCAN+rVV10 can choose the wrong magnetic order, or give one to a crystal that really has none."], "caution": "The crystal's structure or ground state is in some doubt; see the notes after the results.", "structure": {"cell": {"a": 6.707, "b": 15.269, "c": 6.711}, "sites": [["Cs", "4k", 0.25, 0.25, 0.258], ["Ag", "2a", 0, 0, 0], ["Ag", "2c", 0.5, 0, 0.5], ["Pa", "2b", 0, 0.5, 0], ["Te", "8l", 0.2439, 0.1066, 0.7447]], "relaxed_in": "r²SCAN+rVV10", "starting_structure": "a calculated one, made by putting other elements into a structure from the Materials Project or the Crystallography Open Database and relaxing it with the learned potential PET-OMat"}, "values": {"band_gap_eV": 2.41, "gap_type": "indirect, but nearly direct", "least_direct_gap_eV": 2.43, "band_gap_with_spin_orbit_eV": null}, "ground_state": {"method": "r²SCAN+rVV10", "program": "dft", "energy_above_hull_meV_per_atom": 132, "band_gap_eV": 0.9, "band_gap_with_spin_orbit_eV": 0.75, "magnetic_order": "antiferromagnetic", "kind_of_order_is_decided_in_this_method": false}, "notes_on_the_results": {"notes": ["HSE06 with spin–orbit coupling isn't set up here for magnets. The change that the coupling makes in r²SCAN+rVV10 would leave a gap of 2.26 eV, but what it does to this partly filled shell there needn't hold in HSE06.", "The remaining notes are on the crystal's structure and ground state.", "The crystal lies 132 meV per atom above another structure of this formula, one from Alexandria in space group C2/m.", "The ground state's moments on protactinium are the spins alone, without the orbital moments that spin–orbit coupling brings. The real moments on protactinium, and their order, may be quite different, or they may vanish.", "The magnetic order is undecided, since the lowest states are too close to rank with confidence.", "The gap depends on the order: in r²SCAN+rVV10 and on the same k-points, another state, with a net moment of 1.0 μB per formula unit, has a gap that is 0.05 eV narrower.", "The ground state's band edges weren't searched for again with spin–orbit coupling, so its gap with that may be too wide."]}, "run_times": {"this_property": ["HSE06 single point with band energies, 2 runs (18 atoms, 16 k-points, bands at 4 k-points, spin-polarised): 5.0 to 5.8 min each on 32 vCPUs (AMD EPYC).", "PBEsol+U single point, 2 runs (18 atoms, 9 k-points, spin-polarised): 37 to 45 s each on 4 vCPUs (Intel Xeon 6975P-C).", "PBEsol+U search for the lowest filling of the orbitals (18 atoms, 9 k-points, spin-polarised, light settings): 1.9 min on 4 vCPUs (Intel Xeon 6975P-C).", "Together these used 6.0 vCPU-hours."]}}